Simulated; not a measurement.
{"formula": "ZrSe3", "space_group": "P2_1/m", "property": "Bader charges", "method": {"name": "r²SCAN+rVV10, with Bader's analysis of the density", "program": "our DFT code", "known_error": "In our tests on over 100 crystals, our DFT code's and VASP's mean charges of an element differed by 0.01 e in the median, and by about 0.3 e at most, in perchlorates, where our DFT code's match a calculation with all the electrons."}, "notes": ["Sites are numbered by element in the order of the structure's list, and are given only where an element's atoms differ by 0.05 e or more.", "A Bader charge is not an oxidation state: in a salt it's usually smaller, and in an alloy it also counts how the atoms share the space.", "Our own script averages the atoms' charges, and gives any maximum of the density on a bond between two like atoms of a non-metal or metalloid to those atoms."], "caution": "The crystal's structure or ground state is in some doubt; see the notes after the results.", "values": {"mean_charges_e": {"Zr": 1.97, "Se": -0.66}, "charges_of_unlike_sites_e": {"Se1": -0.47, "Se2": -0.46, "Se3": -1.04}, "mean_basin_volumes_Å3": {"Zr": 13.2, "Se": 27.7}}, "structure": {"cell": {"a": 5.438, "b": 3.762, "c": 9.494, "beta": 97.56}, "sites": [["Zr", "2e", 0.2144, 0.25, 0.3435], ["Se", "2e", 0.0445, 0.25, 0.8267], ["Se", "2e", 0.6141, 0.25, 0.8326], ["Se", "2e", 0.737, 0.25, 0.4456]], "relaxed_in": "r²SCAN+rVV10", "starting_structure": "a measured one from the Crystallography Open Database"}, "ground_state": {"method": "r²SCAN+rVV10", "program": "our DFT code", "energy_above_hull_meV_per_atom": 0, "magnetic_order": "none"}, "notes_on_the_results": {"notes": ["The remaining notes are on the crystal's structure and ground state.", "At its size, the gap in r²SCAN+rVV10 is typically 20 to 40% too narrow, by our tests, and can be under half the real one."]}, "run_times": {"this_property": ["Our DFT code, r²SCAN+rVV10 single point with Bader charges (8 atoms, 210 k-points): 13 s on 4 vCPUs (AMD EPYC)."]}}